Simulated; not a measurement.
{"formula": "TlAg3HfS4", "space_group": "P-43m", "property": "band gap", "method": {"name": "HSE06, without phonons or spin–orbit coupling, but for the values that name the coupling", "program": "dft", "known_error": "In our tests on 56 compounds of Tl, Pb or Bi, HSE06 without spin–orbit coupling missed the measured gap by 0.5 eV on average, and was usually too wide."}, "notes": ["The change that spin–orbit coupling makes to the gap is from HSE06 made self-consistent with it.", "In our tests on 16 gaps under 4 eV, HSE06 with the coupling was 0.2 eV narrower than measured on average, and it can be 1 eV narrower in an ionic crystal."], "values": {"band_gap_eV": 2.96, "gap_type": "indirect", "valence_top_at": "R", "conduction_bottom_at": "X", "least_direct_gap_eV": 3.58, "least_direct_gap_at": "X", "band_gap_with_spin_orbit_eV": 2.8, "least_direct_gap_with_spin_orbit_eV": 3.44}, "structure": {"cell": {"a": 6.215}, "sites": [["Tl", "1a", 0, 0, 0], ["Ag", "3c", 0, 0.5, 0.5], ["Hf", "1b", 0.5, 0.5, 0.5], ["S", "4e", 0.278, 0.278, 0.278]], "relaxed_in": "r²SCAN+rVV10", "starting_structure": "a calculated one from the Open Quantum Materials Database"}, "ground_state": {"method": "r²SCAN+rVV10", "program": "dft", "energy_above_hull_meV_per_atom": 91, "band_gap_eV": 2.22, "band_gap_with_spin_orbit_eV": 2.08, "magnetic_order": "none"}, "run_times": {"this_property": ["HSE06 single point with band energies, 2 runs (9 atoms): 11 s (54 k-points, bands at 2 k-points) and 22 s (3×3×3 k-mesh, bands at 3 k-points) on 16 vCPUs.", "HSE06+SOC single point with band energies (9 atoms, 3×3×3 k-mesh, bands at 3 k-points): 55 s on 16 vCPUs (AMD EPYC).", "Together these used 23 vCPU-minutes."]}}